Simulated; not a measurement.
{"formula": "FeVTe2", "space_group": "P2_1/c", "property": "relaxed structure and formation energy", "method": {"name": "r²SCAN+rVV10", "program": "dft", "known_error": "On layered crystals in our tests, it missed measured formation enthalpies by 0.08 eV per atom and volumes by 1.9% on average. Its competing phases and elements may have used any of our builds. Put on one zero, their energies agreed within 0.13 meV per atom in nine of ten, but about one magnetic run in fifty ended in another state."}, "notes": ["A learned potential took the relaxation's first steps, and DFT finished it. No distortion of lower symmetry was looked for, except any that an order of spins or orbitals brings, so the crystal may be unstable against one.", "The values with spin–orbit coupling rest on a further run, with no atom moved and the spins started along c. All the others leave it out.", "The hull is built from a list of measured and predicted phases of these elements, in the same method. Most of those were relaxed by a learned potential and then loosely by DFT, which in a few left the potential's cell as it was.", "In our tests the cohesive energies of 22 transition metals missed by 0.4 eV per atom on average, and a compound carries its elements' errors in proportion.", "A label such as Te1 counts that element's sites, in the structure's order.", "The formation energy is relative to ferromagnetic bcc Fe, bcc V and trigonal Te.", "Its gap is called direct or indirect in the zone of the magnetic cell, which is twice as large as the crystal's primitive cell and folds its bands.", "r²SCAN's large moments can open a gap in a chalcogenide or pnictide of Fe, Co or Ni that is really a metal, as FeSe is, though a real gap may also be over twice as wide.", "r²SCAN+rVV10 can choose the wrong magnetic order, or give one to a crystal that really has none.", "r²SCAN puts the magnetic metals Cr, Fe and Co too low in energy beside many of their compounds, so this crystal's energy above the hull may be too high."], "caution": "Some of these results are doubtful; see the notes after them.", "values": {"formation_energy_eV_per_atom": -0.361, "energy_above_hull_meV_per_atom": 49, "cohesive_energy_eV_per_atom": 4.08, "band_gap_eV": 0.06, "gap_is_direct": true, "least_direct_gap_eV": 0.06, "density_g_per_cm3": 6.32, "volume_Å3_per_atom": 23.79, "magnetic_order": "antiferromagnetic", "kind_of_order_is_decided_in_this_method": false, "net_moment_μB_per_formula_unit": 0.0, "formation_energy_with_spin_orbit_eV_per_atom": -0.354, "band_gap_with_spin_orbit_eV": 0.0, "dimensions_of_bonding": 2, "is_polar": false, "nearest_neighbours_Å": {"Fe–Fe": 2.34, "Fe–Te": 2.6, "Fe–V": 2.68}, "neighbours": {"Fe": "1 Fe at 2.34 Å, 4 Te (2 at 2.60, 1 at 2.61 and 1 at 2.66 Å) and 4 V (3 at 2.68 to 2.82 and 1 at 3.22 Å)", "V": "4 Fe (3 at 2.68 to 2.82 and 1 at 3.22 Å), 5 Te at 2.75 to 2.92 Å and 3 V (2 at 3.32 and 1 at 3.33 Å)", "Te1": "2 Fe at 2.61 and 2.66 Å and 3 V (1 at 2.75, 1 at 2.76 and 1 at 2.92 Å)", "Te2": "2 Fe at 2.60 Å and 2 V at 2.79 and 2.80 Å"}, "lowest_mixture_of_other_formulas": [{"formula": "VTe2", "space_group": "Pa-3", "share_of_atoms": 0.75, "formation_energy_eV_per_atom": -0.547, "structure_is_by_analogy": true}, {"formula": "Fe", "share_of_atoms": 0.25}], "energy_above_that_mixture_meV_per_atom": 49}, "structure": {"cell": {"a": 8.161, "b": 6.406, "c": 8.167, "beta": 116.93}, "sites": [["Fe", "4e", 0.1146, 0.1277, 0.0622], ["V", "4e", 0.0201, 0.539, 0.8084], ["Te", "4e", 0.2165, 0.7316, 0.1422], ["Te", "4e", 0.3071, 0.2452, 0.4009]], "relaxed_in": "r²SCAN+rVV10", "before_relaxation": {"source": "a calculated one from the Alexandria database", "space_group": "P2_1/c", "cell": {"a": 8.36, "b": 6.233, "c": 7.931, "beta": 115.51}, "sites": [["Fe", "4e", 0.1018, 0.1399, 0.0593], ["V", "4e", 0.018, 0.5302, 0.809], ["Te", "4e", 0.2163, 0.7359, 0.1431], ["Te", "4e", 0.2984, 0.2499, 0.4002]]}}, "notes_on_the_results": {"notes": ["Through its 4 Te, Fe shares edges with 1 Fe and 4 V, and corners with 2 Fe (Fe–Te–Fe 115°) and 2 V. Through its 5 Te, V shares edges with 4 Fe and 3 V, and corners with 2 Fe and 2 V (V–Te–V 119°).", "The strongest bonds, judged by their lengths, form layers, and the shortest contact between those is Te–Te at 3.99 Å.", "Another structure of this formula, one built by analogy with a form of FeNbTe₂, in space group Pmna, lies 19 meV per atom above the crystal.", "The magnetic order is undecided, since the lowest states are too close to rank with confidence.", "With spin–orbit coupling any gap is at most 0.04 eV."]}, "run_times": {"relaxation_and_ground_state": ["The learned potential PET-OMat, first guess at the structure, which DFT may not use (16 atoms): 10 s on 4 vCPUs (AMD EPYC).", "r²SCAN+rVV10 single point, with its SCF unconverged (16 atoms, 30 k-points, spin-polarised): 5.1 min on 4 vCPUs (AMD EPYC 9R45).", "r²SCAN+rVV10 single point (16 atoms, 30 k-points, spin-polarised): 1.9 min on 16 vCPUs (AMD EPYC).", "r²SCAN+rVV10 relaxation, 4 runs (spin-polarised): from 38 s (16 atoms, 96 k-points, 2 steps) to 3.5 min (32 atoms, 120 k-points, 4 steps) on 16 vCPUs, summing to 5.6 min.", "r²SCAN+rVV10 relaxation (16 atoms, 96 k-points, spin-polarised, 12 steps): 13 s on one H100 GPU.", "r²SCAN+rVV10 single point, 53 runs (light settings): from 16 s (16 atoms, 120 k-points) to 22 min (16 atoms, 120 k-points, spin-polarised) on 4 vCPUs, summing to 2.8 h.", "r²SCAN+rVV10 single point with band energies, 2 runs (32 atoms, 120 k-points, spin-polarised): 6 s (bands at 5 k-points) and 8 s (bands at 120 k-points) on one H100 GPU.", "r²SCAN+rVV10 single point with band energies (32 atoms, 40 k-points, bands at 12 k-points, spin-polarised): 2.6 min on 4 vCPUs (Intel Xeon 6975P-C).", "r²SCAN+rVV10+SOC single point with band energies (32 atoms, 40 k-points, bands at 12 k-points): 8 s on one H100 GPU.", "Together these used 14 vCPU-hours and 36 s of an H100."]}}